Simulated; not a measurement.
{"formula": "Zr2CuSi4", "space_group": "Cmcm", "property": "electric field gradients and quadrupole couplings", "method": {"name": "r²SCAN", "program": "dft", "known_error": "In our tests on 74 crystals, 83 quadrupole couplings of various elements lay typically 10% from the measured ones, and within 25% four times in five, though small ones can be far off."}, "notes": ["The gradients are for atoms at rest. Vzz is the tensor's principal value of largest size. A coupling is the size of eQVzz/h, for the isotope's tabulated quadrupole moment Q (Stone, IAEA, INDC(NDS)-0833, 2021). A site's number counts its element's sites in the structure's order."], "caution": "Some of these results are doubtful; see the notes after them.", "structure": {"cell": {"a": 3.692, "b": 32.984, "c": 3.678}, "sites": [["Zr", "4c", 0, 0.047, 0.25], ["Zr", "4c", 0, 0.3232, 0.25], ["Cu", "4c", 0, 0.75, 0.25], ["Si", "4c", 0, 0.2043, 0.25], ["Si", "4c", 0, 0.4765, 0.25], ["Si", "4c", 0, 0.6125, 0.25], ["Si", "4c", 0, 0.8872, 0.25]], "relaxed_in": "r²SCAN", "starting_structure": "a calculated one from the Materials Project"}, "values": {"sites": {"Zr1": {"Vzz_1e21_V_per_m2": 0.81, "asymmetry": 0.54, "isotope": "91Zr", "quadrupole_coupling_size_MHz": 3.43, "highest_NQR_line_MHz": 0.979}, "Zr2": {"Vzz_1e21_V_per_m2": 0.36, "asymmetry": 0.36, "isotope": "91Zr", "quadrupole_coupling_size_MHz": 1.52, "highest_NQR_line_MHz": 0.445}, "Cu": {"Vzz_1e21_V_per_m2": 1.1, "asymmetry": 0.0, "Vzz_axis": "along b", "isotope": "63Cu", "quadrupole_coupling_size_MHz": 5.86, "highest_NQR_line_MHz": 2.93}, "Si1": {"Vzz_1e21_V_per_m2": 3.27, "asymmetry": 0.02}, "Si2": {"Vzz_1e21_V_per_m2": 3.63, "asymmetry": 0.58}, "Si3": {"Vzz_1e21_V_per_m2": -4.57, "asymmetry": 0.16}, "Si4": {"Vzz_1e21_V_per_m2": -4.5, "asymmetry": 0.21}}}, "ground_state": {"method": "r²SCAN", "program": "dft", "energy_above_hull_meV_per_atom": 6, "magnetic_order": "none"}, "notes_on_the_results": {"notes": ["At Cu, a coarser mesh of k-points changes the gradient by 5%.", "By Löwdin's projections, Cu's d orbitals hold 9.68 electrons, and dxy + dx²−y² − (dxz + dyz)/2 − dz² is +0.03, with z along the axis of Vzz. These counts move charge from anions to cations, so they compare only between sites with like neighbours, and to about 0.03 electron. A positive imbalance makes Vzz more positive, but uneven p orbitals, which aren't counted, often outweigh it.", "At Zr1, Zr2, Si1, Si2, Si3 and Si4, a coarser mesh of k-points may change the gradient by up to a quarter, or by 0.04 × 10²¹ V/m² where it is small."]}, "run_times": {"this_property": ["r²SCAN single point with electric field gradients, 2 runs (14 atoms): 6 s (400 k-points) and 9 s (864 k-points) on 16 vCPUs (AMD EPYC).", "r²SCAN single point (14 atoms, 400 k-points): 10 s on 16 vCPUs (AMD EPYC).", "Together these used 6.7 vCPU-minutes."]}}